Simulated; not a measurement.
{"formula": "Rb5Rh2O6", "space_group": "C2/c", "property": "Bader charges", "method": {"name": "r²SCAN, with Bader's analysis of the density", "program": "our DFT code", "known_error": "In our tests on over 100 crystals, our DFT code's and VASP's mean charges of an element differed by 0.01 e in the median, and by about 0.3 e at most, in perchlorates, where our DFT code's match a calculation with all the electrons."}, "notes": ["A Bader charge is not an oxidation state: in a salt it's usually smaller, and in an alloy it also counts how the atoms share the space.", "Our own script averages the atoms' charges, and gives any maximum of the density on a bond between two like atoms of a non-metal or metalloid to those atoms.", "The remaining notes are on the crystal's structure and ground state.", "r²SCAN can choose the wrong magnetic order, or give one to a crystal that really has none."], "caution": "The crystal's structure or ground state is in some doubt; see the notes after the results.", "values": {"mean_charges_e": {"Rb": 0.83, "Rh": 1.16, "O": -1.08}, "mean_basin_volumes_Å3": {"Rb": 26.7, "Rh": 18.5, "O": 16.7}}, "structure": {"cell": {"a": 11.39, "b": 7.248, "c": 13.529, "beta": 93.36}, "sites": [["Rb", "4e", 0, 0.1061, 0.25], ["Rb", "8f", 0.0759, 0.2196, 0.5226], ["Rb", "8f", 0.1694, 0.4976, 0.819], ["Rh", "8f", 0.2084, 0.3906, 0.0769], ["O", "8f", 0.0638, 0.4039, 0.1346], ["O", "8f", 0.1595, 0.1538, 0.0097], ["O", "8f", 0.2202, 0.1019, 0.3667]], "relaxed_in": "r²SCAN", "starting_structure": "a calculated one from the Alexandria database"}, "ground_state": {"method": "r²SCAN", "program": "our DFT code", "energy_above_hull_meV_per_atom": 9, "magnetic_order": "antiferromagnetic"}, "notes_on_the_results": {"notes": ["The basins leave out 3% of the cell, where the density is under 0.001 electrons per bohr³.", "The remaining notes are on the crystal's structure and ground state.", "Without a U, the gap in r²SCAN of a compound with moments on an open d shell can be several times too narrow.", "The ground state leaves out spin–orbit coupling, which is strong on Rh, and can change or remove the moments, and with them the order and any gap."]}, "run_times": {"this_property": ["Our DFT code, r²SCAN single point with Bader charges (52 atoms, 36 k-points, spin-polarised): 2.1 min on 16 vCPUs (Intel Xeon)."]}}